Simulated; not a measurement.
{"material": "amorphous Y₀.₆B₀.₄O₁.₅ on Si", "family": "amorphous insulators on silicon, germanium and other cubic channels", "design": {"channel": "Si", "host": "Y", "guest": "B", "share": 0.4, "nitrogen": 0}, "what": "one periodic stack of amorphous Y₀.₆B₀.₄O₁.₅ and Si(001), with two interfaces", "formula": "Y29B19O88Si88", "method": "A stack is periodic, with two abrupt interfaces on Si(001), and has no native oxide, interlayer, hydrogen or fixed charge. The insulator has just enough extra anions to take the electrons of the faces' cut bonds. The insulator was melted and quenched between the faces by the learned potential PET-MAD, with every mass set to 25 u, under restraints that keep the channel whole, its back bonds free of anions, the anions apart and the film unpolarised. Then r²SCAN relaxed it for up to about eight steps at one k-point, with the channel's inner planes held, and lined up the two sides by the potentials at their atoms. The insulator's edges are medians over 6 cells of the glass alone, which PET-MAD quenched and r²SCAN relaxed. They are from PBE0 with 1/ε∞ of exact exchange, in one snapshot of PET-MAD's zero-point and 300 K vibrations. The channel's edges are HSE06's at r²SCAN's lattice, with the valence edge raised as spin–orbit coupling raises r²SCAN's. The code is our DFT code, but for the channel's lattice and spin–orbit shift and the glass's ε∞, which are VASP's.", "check_against_measurements": {"summary": "This method failed its check, against internal photoemission from one group on 12 channels and photoemission from seven groups on silicon. Between channels, a change in the insulator's conduction edge over the channel's valence edge was 0.68 eV off (root mean square), where 0.5 was allowed and predicting no change gives 0.70. A change of insulator was 0.69 eV off for electrons, against 0.64, and 0.87 for holes, against 0.92. Without silica, both were about twice as far off as predicting no change. Against internal photoemission, the conduction edges of insulators other than silica lay 0.5 eV too low on silicon, on average, and 0.5 eV too high on germanium. Barriers for holes were 0.7 eV too high on average, and Al₂O₃'s and HfO₂'s on silicon 0.9 to 2.3 eV too high. Nine of the alloy channels weren't compared, SiGe among them. The channel's gap, which the barrier for electrons subtracts, is unchecked, as are the density, the permittivity and the bonds.", "properties": {}}, "caveats": ["The potential feels no long-range field, and it sets where the ions near the interface end up, and so the interface's dipole. Melting eight pairs again in r²SCAN moved their mean barriers by up to 0.7 eV, and the standard errors leave that out.", "A stack has a gap if r²SCAN gives it over 0.3 eV at its one k-point. The others are averaged in, and the mean is unsound if they are the majority.", "By our own rule, a cell is partly crystallised if its cations' strongest Bragg peak is over half a perfect crystal's. Glassy ones have 0.15 to 0.4 of it, and some lie between.", "The hybrid's gaps of these glasses can miss those of real films by about 2 eV either way. Silica's is 9.9 eV against a measured 8.9 (Afanas'ev and Stesmans, 2000)."], "against_photoemission": "This very pair wasn't compared. In the check's Y₂O₃ on Si, the insulator's conduction edge over the channel's valence edge is 0.13 eV below the median of 2 series of measurements (whose values span 0.4 eV), and the barrier for holes is 0.14 eV below the median of 2 series of measurements (whose values span 0.8 eV). This design may miss by another amount.", "this_stack": {"electron_barrier_ev": 2.437, "hole_barrier_ev": 3.265, "r2scan_gap_at_one_k_point_ev": 1.06}, "mean_of_all_stacks": {"electron_barrier_ev": 2.144, "hole_barrier_ev": 3.558, "percent_with_a_gap": 100.0}, "partly_crystallised": false, "strongest_bragg_peak_of_the_cations": 0.262, "mean_atom_of_the_channel_faces": {"bonds_to_insulator_anions": 2.0, "bonds_to_insulator_cations": 0.0, "bonds_along_the_face": 0.0, "share_with_under_four_bonds": 0.0}, "largest_force_left_ev_angstrom": 0.089, "quench_ps": 14.4, "structure_from_learned_potential": {"lattice_angstrom": [[10.88, 0.0, 0.0], [0.0, 10.88, 0.0], [0.0, 0.0, 31.007]], "sites_fractional": [["Si", 0.987, 0.966, 0.4415], ["Si", 0.2686, 0.2651, 0.4458], ["Si", 0.0102, 0.5117, 0.4399], ["Si", 0.2168, 0.719, 0.4442], ["Si", 0.5186, 0.0222, 0.4394], ["Si", 0.7239, 0.2271, 0.4399], ["Si", 0.4675, 0.4843, 0.438], ["Si", 0.758, 0.7821, 0.4434], ["Si", 0.1265, 0.3716, 0.3982], ["Si", 0.3736, 0.1286, 0.3972], ["Si", 0.1207, 0.862, 0.3953], ["Si", 0.3613, 0.6237, 0.395], ["Si", 0.6192, 0.3748, 0.3973], ["Si", 0.8777, 0.1207, 0.3992], ["Si", 0.6254, 0.8818, 0.3944], ["Si", 0.8664, 0.6288, 0.3996], ["Si", 0.9994, 0.2481, 0.3536], ["Si", 0.2483, 0.9974, 0.3535], ["Si", 0.9941, 0.7438, 0.3512], ["Si", 0.2452, 0.4955, 0.3507], ["Si", 0.4978, 0.2503, 0.3514], ["Si", 0.7528, 0.0033, 0.3511], ["Si", 0.4973, 0.7497, 0.3527], ["Si", 0.748, 0.5003, 0.3535], ["Si", 0.125, 0.125, 0.307], ["Si", 0.375, 0.375, 0.307], ["Si", 0.125, 0.625, 0.307], ["Si", 0.375, 0.875, 0.307], ["Si", 0.625, 0.125, 0.307], ["Si", 0.875, 0.375, 0.307], ["Si", 0.625, 0.625, 0.307], ["Si", 0.875, 0.875, 0.307], ["Si", 0.0, 0.0, 0.2632], ["Si", 0.25, 0.25, 0.2632], ["Si", 0.0, 0.5, 0.2632], ["Si", 0.25, 0.75, 0.2632], ["Si", 0.5, 0.0, 0.2632], ["Si", 0.75, 0.25, 0.2632], ["Si", 0.5, 0.5, 0.2632], ["Si", 0.75, 0.75, 0.2632], ["Si", 0.125, 0.375, 0.2193], ["Si", 0.375, 0.125, 0.2193], ["Si", 0.125, 0.875, 0.2193], ["Si", 0.375, 0.625, 0.2193], ["Si", 0.625, 0.375, 0.2193], ["Si", 0.875, 0.125, 0.2193], ["Si", 0.625, 0.875, 0.2193], ["Si", 0.875, 0.625, 0.2193], ["Si", 0.0, 0.25, 0.1754], ["Si", 0.25, 0.0, 0.1754], ["Si", 0.0, 0.75, 0.1754], ["Si", 0.25, 0.5, 0.1754], ["Si", 0.5, 0.25, 0.1754], ["Si", 0.75, 0.0, 0.1754], ["Si", 0.5, 0.75, 0.1754], ["Si", 0.75, 0.5, 0.1754], ["Si", 0.125, 0.125, 0.1316], ["Si", 0.375, 0.375, 0.1316], ["Si", 0.125, 0.625, 0.1316], ["Si", 0.375, 0.875, 0.1316], ["Si", 0.625, 0.125, 0.1316], ["Si", 0.875, 0.375, 0.1316], ["Si", 0.625, 0.625, 0.1316], ["Si", 0.875, 0.875, 0.1316], ["Si", 0.0011, 0.9953, 0.0877], ["Si", 0.2562, 0.2491, 0.089], ["Si", 0.9978, 0.5016, 0.0883], ["Si", 0.2513, 0.7528, 0.0866], ["Si", 0.4999, 0.9994, 0.0857], ["Si", 0.7525, 0.2502, 0.0883], ["Si", 0.5007, 0.4978, 0.0891], ["Si", 0.7536, 0.7507, 0.087], ["Si", 0.1341, 0.3804, 0.0486], ["Si", 0.3834, 0.1378, 0.0417], ["Si", 0.1226, 0.874, 0.0411], ["Si", 0.3821, 0.624, 0.0456], ["Si", 0.6299, 0.3797, 0.0457], ["Si", 0.877, 0.1226, 0.0451], ["Si", 0.6282, 0.8712, 0.042], ["Si", 0.882, 0.6302, 0.0423], ["Si", 0.0268, 0.2378, 0.0088], ["Si", 0.2295, 0.0321, 0.0054], ["Si", 0.0294, 0.7187, 0.9939], ["Si", 0.2439, 0.5143, 0.003], ["Si", 0.5349, 0.246, 0.9969], ["Si", 0.7353, 0.017, 0.0004], ["Si", 0.5272, 0.7188, 0.0003], ["Si", 0.7374, 0.5194, 0.0024], ["Y", 0.1427, 0.2074, 0.9106], ["Y", 0.4056, 0.2488, 0.6238], ["O", 0.2872, 0.9741, 0.9619], ["O", 0.0417, 0.7081, 0.6725], ["O", 0.2778, 0.3481, 0.5776], ["O", 0.6308, 0.1277, 0.9904], ["Y", 0.605, 0.7008, 0.8547], ["B", 0.8423, 0.2007, 0.7513], ["O", 0.386, 0.5395, 0.7191], ["B", 0.2348, 0.9372, 0.9235], ["B", 0.3805, 0.136, 0.8793], ["O", 0.7765, 0.5205, 0.8486], ["Y", 0.3602, 0.0231, 0.7777], ["B", 0.8793, 0.3444, 0.5026], ["O", 0.1264, 0.0658, 0.5665], ["O", 0.1306, 0.8095, 0.6092], ["O", 0.1001, 0.8268, 0.8315], ["O", 0.5114, 0.6266, 0.6661], ["O", 0.4491, 0.631, 0.8044], ["Y", 0.9562, 0.6609, 0.8822], ["O", 0.7719, 0.6621, 0.7098], ["O", 0.0487, 0.2005, 0.8509], ["Y", 0.8108, 0.5865, 0.7747], ["Y", 0.6169, 0.5157, 0.614], ["B", 0.7496, 0.7473, 0.6129], ["O", 0.1673, 0.6968, 0.7758], ["O", 0.6231, 0.9083, 0.87], ["O", 0.496, 0.5571, 0.4825], ["B", 0.3864, 0.7559, 0.9228], ["O", 0.4502, 0.9587, 0.4797], ["Y", 0.2418, 0.2856, 0.8032], ["Y", 0.2908, 0.7351, 0.8389], ["O", 0.4115, 0.8905, 0.5602], ["Y", 0.8035, 0.223, 0.6642], ["Y", 0.1274, 0.1176, 0.7045], ["O", 0.1142, 0.611, 0.4588], ["O", 0.1613, 0.601, 0.8709], ["O", 0.5865, 0.5037, 0.8826], ["O", 0.1301, 0.4048, 0.7611], ["B", 0.5229, 0.9801, 0.847], ["O", 0.6317, 0.6168, 0.9836], ["Y", 0.6547, 0.9703, 0.6366], ["O", 0.4575, 0.9208, 0.6571], ["O", 0.2541, 0.7043, 0.6613], ["O", 0.4649, 0.4197, 0.6572], ["O", 0.3727, 0.3748, 0.4599], ["B", 0.4464, 0.5221, 0.6811], ["B", 0.7551, 0.9, 0.8704], ["O", 0.9645, 0.671, 0.8084], ["O", 0.7698, 0.991, 0.9511], ["Y", 0.4057, 0.7573, 0.6165], ["O", 0.818, 0.0019, 0.8594], ["B", 0.8677, 0.341, 0.9474], ["O", 0.8521, 0.1528, 0.7924], ["Y", 0.5712, 0.2725, 0.7845], ["O", 0.2841, 0.8247, 0.909], ["B", 0.1404, 0.7447, 0.6457], ["O", 0.6724, 0.3225, 0.8486], ["O", 0.6053, 0.1753, 0.6344], ["Y", 0.5514, 0.6922, 0.7358], ["O", 0.0313, 0.263, 0.6324], ["O", 0.4557, 0.8732, 0.733], ["O", 0.6266, 0.7732, 0.6092], ["O", 0.488, 0.068, 0.8836], ["O", 0.6766, 0.752, 0.4848], ["Y", 0.0151, 0.0176, 0.8189], ["O", 0.5967, 0.0135, 0.5642], ["O", 0.421, 0.67, 0.8936], ["O", 0.5422, 0.2952, 0.9476], ["O", 0.6754, 0.7568, 0.7893], ["B", 0.4839, 0.5092, 0.7995], ["O", 0.8088, 0.4418, 0.9639], ["O", 0.7676, 0.4075, 0.6465], ["O", 0.5642, 0.056, 0.81], ["B", 0.0097, 0.438, 0.7587], ["O", 0.1404, 0.617, 0.9902], ["Y", 0.6886, 0.1949, 0.5652], ["O", 0.7921, 0.63, 0.6083], ["O", 0.2263, 0.2662, 0.6665], ["O", 0.1017, 0.4532, 0.6618], ["B", 0.4709, 0.0063, 0.5631], ["O", 0.4542, 0.6153, 0.5677], ["Y", 0.8872, 0.3131, 0.8455], ["Y", 0.4065, 0.4412, 0.536], ["B", 0.1221, 0.3316, 0.6529], ["B", 0.0716, 0.734, 0.8017], ["O", 0.9845, 0.3049, 0.9626], ["B", 0.1312, 0.4799, 0.8753], ["Y", 0.904, 0.5463, 0.6621], ["O", 0.2253, 0.2093, 0.4919], ["O", 0.9164, 0.4023, 0.785], ["Y", 0.4129, 0.414, 0.9056], ["O", 0.7233, 0.2277, 0.7369], ["O", 0.9117, 0.3094, 0.5423], ["O", 0.398, 0.1077, 0.5659], ["O", 0.43, 0.8925, 0.834], ["O", 0.3447, 0.213, 0.9116], ["O", 0.3964, 0.2138, 0.7638], ["O", 0.6216, 0.1255, 0.4575], ["Y", 0.8975, 0.8456, 0.7011], ["O", 0.2174, 0.3868, 0.8727], ["O", 0.4496, 0.7774, 0.9598], ["Y", 0.1047, 0.2567, 0.562], ["O", 0.1534, 0.0037, 0.9018], ["O", 0.0166, 0.9859, 0.6718], ["O", 0.8718, 0.8759, 0.4557], ["O", 0.5938, 0.4909, 0.7763], ["O", 0.0089, 0.4528, 0.8834], ["O", 0.1612, 0.0958, 0.7747], ["Y", 0.6723, 0.1298, 0.9138], ["Y", 0.7271, 0.9641, 0.775], ["O", 0.5583, 0.3587, 0.5704], ["O", 0.3074, 0.4538, 0.9617], ["Y", 0.183, 0.5786, 0.7145], ["O", 0.0734, 0.9963, 0.4815], ["O", 0.9757, 0.5303, 0.7306], ["O", 0.7718, 0.2857, 0.4869], ["O", 0.8206, 0.2699, 0.9161], ["O", 0.1292, 0.1402, 0.9872], ["O", 0.8274, 0.8418, 0.6262], ["O", 0.7273, 0.9593, 0.7045], ["O", 0.9358, 0.2068, 0.7216], ["O", 0.3144, 0.1293, 0.8427], ["O", 0.308, 0.0094, 0.7053], ["Y", 0.9928, 0.9651, 0.6045], ["B", 0.405, 0.9337, 0.697], ["O", 0.4245, 0.4112, 0.8181], ["Y", 0.4882, 0.7565, 0.5078], ["O", 0.2825, 0.7748, 0.4867], ["Y", 0.2513, 0.0022, 0.5151], ["O", 0.9429, 0.4298, 0.4783], ["O", 0.9172, 0.9112, 0.7674], ["B", 0.677, 0.4469, 0.8606], ["O", 0.7912, 0.7819, 0.8768], ["O", 0.8215, 0.0974, 0.6066], ["O", 0.9804, 0.7405, 0.9463]]}, "structure_after_r2scan": {"lattice_angstrom": [[10.88, 0.0, 0.0], [0.0, 10.88, 0.0], [0.0, 0.0, 31.007]], "sites_fractional": [["Si", 0.9864, 0.9655, 0.4408], ["Si", 0.2676, 0.2644, 0.4423], ["Si", 0.0136, 0.5104, 0.4387], ["Si", 0.2178, 0.7187, 0.4415], ["Si", 0.5208, 0.024, 0.4373], ["Si", 0.7225, 0.2295, 0.4361], ["Si", 0.4663, 0.483, 0.434], ["Si", 0.7604, 0.7808, 0.4411], ["Si", 0.1255, 0.3711, 0.3965], ["Si", 0.3731, 0.1271, 0.3957], ["Si", 0.1195, 0.8627, 0.3947], ["Si", 0.3612, 0.6247, 0.3929], ["Si", 0.6176, 0.3747, 0.3945], ["Si", 0.8783, 0.1204, 0.3989], ["Si", 0.6271, 0.8818, 0.3935], ["Si", 0.8673, 0.6262, 0.3994], ["Si", 0.9984, 0.2473, 0.3526], ["Si", 0.2474, 0.9959, 0.3526], ["Si", 0.9938, 0.7428, 0.3509], ["Si", 0.2447, 0.4953, 0.3496], ["Si", 0.4963, 0.2488, 0.35], ["Si", 0.7537, 0.0035, 0.3504], ["Si", 0.4985, 0.7506, 0.3519], ["Si", 0.749, 0.5004, 0.3524], ["Si", 0.125, 0.125, 0.307], ["Si", 0.375, 0.375, 0.307], ["Si", 0.125, 0.625, 0.307], ["Si", 0.375, 0.875, 0.307], ["Si", 0.625, 0.125, 0.307], ["Si", 0.875, 0.375, 0.307], ["Si", 0.625, 0.625, 0.307], ["Si", 0.875, 0.875, 0.307], ["Si", 0.0, 0.0, 0.2632], ["Si", 0.25, 0.25, 0.2632], ["Si", 0.0, 0.5, 0.2632], ["Si", 0.25, 0.75, 0.2632], ["Si", 0.5, 0.0, 0.2632], ["Si", 0.75, 0.25, 0.2632], ["Si", 0.5, 0.5, 0.2632], ["Si", 0.75, 0.75, 0.2632], ["Si", 0.125, 0.375, 0.2193], ["Si", 0.375, 0.125, 0.2193], ["Si", 0.125, 0.875, 0.2193], ["Si", 0.375, 0.625, 0.2193], ["Si", 0.625, 0.375, 0.2193], ["Si", 0.875, 0.125, 0.2193], ["Si", 0.625, 0.875, 0.2193], ["Si", 0.875, 0.625, 0.2193], ["Si", 0.0, 0.25, 0.1754], ["Si", 0.25, 0.0, 0.1754], ["Si", 0.0, 0.75, 0.1754], ["Si", 0.25, 0.5, 0.1754], ["Si", 0.5, 0.25, 0.1754], ["Si", 0.75, 0.0, 0.1754], ["Si", 0.5, 0.75, 0.1754], ["Si", 0.75, 0.5, 0.1754], ["Si", 0.125, 0.125, 0.1316], ["Si", 0.375, 0.375, 0.1316], ["Si", 0.125, 0.625, 0.1316], ["Si", 0.375, 0.875, 0.1316], ["Si", 0.625, 0.125, 0.1316], ["Si", 0.875, 0.375, 0.1316], ["Si", 0.625, 0.625, 0.1316], ["Si", 0.875, 0.875, 0.1316], ["Si", 0.9998, 0.9963, 0.0866], ["Si", 0.2528, 0.2506, 0.0888], ["Si", 0.9971, 0.5018, 0.0878], ["Si", 0.2521, 0.752, 0.086], ["Si", 0.5006, 0.9993, 0.0851], ["Si", 0.754, 0.2485, 0.0878], ["Si", 0.4997, 0.4997, 0.0891], ["Si", 0.7526, 0.7527, 0.0863], ["Si", 0.1294, 0.3784, 0.0468], ["Si", 0.3791, 0.137, 0.042], ["Si", 0.1233, 0.8746, 0.0404], ["Si", 0.3809, 0.622, 0.0435], ["Si", 0.6312, 0.3816, 0.0467], ["Si", 0.8756, 0.1218, 0.0419], ["Si", 0.6285, 0.873, 0.0394], ["Si", 0.8826, 0.6327, 0.0419], ["Si", 0.0268, 0.2351, 0.0051], ["Si", 0.231, 0.0294, 0.0032], ["Si", 0.0303, 0.7224, 0.9934], ["Si", 0.2385, 0.5123, 0.0014], ["Si", 0.5277, 0.2511, 0.0002], ["Si", 0.73, 0.0227, 0.9957], ["Si", 0.5297, 0.7162, 0.999], ["Si", 0.74, 0.5188, 0.0029], ["Y", 0.1501, 0.1978, 0.9069], ["Y", 0.4076, 0.2423, 0.6179], ["O", 0.2917, 0.9709, 0.9599], ["O", 0.0477, 0.7035, 0.6668], ["O", 0.2818, 0.3427, 0.5719], ["O", 0.622, 0.1333, 0.9903], ["Y", 0.6165, 0.6762, 0.8496], ["B", 0.8507, 0.1973, 0.7455], ["O", 0.3887, 0.5343, 0.7124], ["B", 0.2462, 0.9325, 0.9206], ["B", 0.3921, 0.1291, 0.8706], ["O", 0.7581, 0.5003, 0.8382], ["Y", 0.3672, 0.0153, 0.7703], ["B", 0.8812, 0.3424, 0.4992], ["O", 0.1357, 0.0662, 0.5644], ["O", 0.1283, 0.803, 0.6023], ["O", 0.1021, 0.8163, 0.83], ["O", 0.5208, 0.6182, 0.6607], ["O", 0.4564, 0.6212, 0.7982], ["Y", 0.9821, 0.6797, 0.8796], ["O", 0.7816, 0.6537, 0.7037], ["O", 0.0371, 0.1854, 0.8523], ["Y", 0.8191, 0.575, 0.7689], ["Y", 0.6239, 0.5067, 0.6083], ["B", 0.7538, 0.7423, 0.6078], ["O", 0.1719, 0.6991, 0.7707], ["O", 0.6307, 0.8894, 0.8583], ["O", 0.4975, 0.5556, 0.4783], ["B", 0.3984, 0.7524, 0.9188], ["O", 0.4532, 0.9581, 0.4774], ["Y", 0.2589, 0.2829, 0.7945], ["Y", 0.301, 0.731, 0.8336], ["O", 0.4154, 0.8853, 0.5567], ["Y", 0.8203, 0.2199, 0.6575], ["Y", 0.1314, 0.1086, 0.6988], ["O", 0.1171, 0.6102, 0.4569], ["O", 0.1793, 0.5932, 0.8667], ["O", 0.5802, 0.4806, 0.8788], ["O", 0.1446, 0.4059, 0.7552], ["B", 0.5322, 0.9687, 0.8384], ["O", 0.6344, 0.6142, 0.9825], ["Y", 0.6608, 0.9672, 0.6326], ["O", 0.4641, 0.9152, 0.6518], ["O", 0.2585, 0.7006, 0.6536], ["O", 0.4659, 0.4143, 0.6503], ["O", 0.3719, 0.3739, 0.4563], ["B", 0.451, 0.5157, 0.675], ["B", 0.761, 0.8765, 0.8623], ["O", 0.9693, 0.6645, 0.8036], ["O", 0.7561, 0.0112, 0.9446], ["Y", 0.4162, 0.7503, 0.6118], ["O", 0.8358, 0.9605, 0.8445], ["B", 0.868, 0.344, 0.9451], ["O", 0.8558, 0.1486, 0.7867], ["Y", 0.5811, 0.2595, 0.7764], ["O", 0.2958, 0.821, 0.9055], ["B", 0.1439, 0.74, 0.6388], ["O", 0.6662, 0.299, 0.8447], ["O", 0.6113, 0.171, 0.6283], ["Y", 0.5621, 0.6849, 0.7298], ["O", 0.0275, 0.27, 0.626], ["O", 0.4506, 0.8568, 0.7264], ["O", 0.6315, 0.7693, 0.6042], ["O", 0.4991, 0.0587, 0.8751], ["O", 0.6786, 0.7477, 0.4823], ["Y", 0.0238, 0.0127, 0.8133], ["O", 0.6032, 0.0042, 0.5597], ["O", 0.434, 0.6684, 0.8889], ["O", 0.5292, 0.3047, 0.9507], ["O", 0.688, 0.7407, 0.7837], ["B", 0.489, 0.4997, 0.7901], ["O", 0.8165, 0.4433, 0.9652], ["O", 0.7738, 0.4025, 0.6407], ["O", 0.5716, 0.0438, 0.8009], ["B", 0.0224, 0.4325, 0.7541], ["O", 0.1385, 0.6179, 0.9883], ["Y", 0.691, 0.1879, 0.5602], ["O", 0.7966, 0.6252, 0.6028], ["O", 0.2242, 0.2573, 0.6594], ["O", 0.1122, 0.4526, 0.6558], ["B", 0.4775, 0.9997, 0.5586], ["O", 0.4614, 0.609, 0.5632], ["Y", 0.8881, 0.3088, 0.842], ["Y", 0.4116, 0.4371, 0.5314], ["B", 0.1238, 0.3301, 0.6468], ["B", 0.0753, 0.7286, 0.7974], ["O", 0.9836, 0.2969, 0.9577], ["B", 0.1335, 0.4759, 0.8696], ["Y", 0.9107, 0.5411, 0.6562], ["O", 0.2235, 0.2075, 0.4883], ["O", 0.9344, 0.3949, 0.7821], ["Y", 0.4019, 0.4137, 0.9039], ["O", 0.7357, 0.2315, 0.7295], ["O", 0.9072, 0.2942, 0.538], ["O", 0.4061, 0.1024, 0.5607], ["O", 0.4314, 0.8878, 0.8262], ["O", 0.3591, 0.2071, 0.9032], ["O", 0.4075, 0.2038, 0.7539], ["O", 0.6222, 0.1288, 0.4559], ["Y", 0.9033, 0.841, 0.6945], ["O", 0.2131, 0.3758, 0.8668], ["O", 0.4578, 0.7714, 0.9566], ["Y", 0.108, 0.254, 0.5551], ["O", 0.1674, 0.9981, 0.8973], ["O", 0.0169, 0.9846, 0.664], ["O", 0.8719, 0.8751, 0.4553], ["O", 0.5969, 0.4821, 0.7662], ["O", 0.0089, 0.4632, 0.8763], ["O", 0.1699, 0.0954, 0.7693], ["Y", 0.6494, 0.1595, 0.9151], ["Y", 0.7429, 0.948, 0.7732], ["O", 0.5628, 0.3524, 0.5648], ["O", 0.291, 0.4476, 0.9585], ["Y", 0.1884, 0.5784, 0.7086], ["O", 0.0706, 0.9945, 0.4818], ["O", 0.9824, 0.5197, 0.7248], ["O", 0.772, 0.2987, 0.4806], ["O", 0.8112, 0.2847, 0.9127], ["O", 0.1316, 0.1377, 0.9837], ["O", 0.8317, 0.8369, 0.6208], ["O", 0.73, 0.9463, 0.7014], ["O", 0.9468, 0.2017, 0.7167], ["O", 0.3248, 0.1252, 0.8344], ["O", 0.3082, 0.9982, 0.6984], ["Y", 0.9952, 0.9594, 0.5967], ["B", 0.4056, 0.9217, 0.6908], ["O", 0.43, 0.4008, 0.8079], ["Y", 0.4911, 0.7532, 0.5038], ["O", 0.2836, 0.7769, 0.4838], ["Y", 0.2553, 0.9972, 0.512], ["O", 0.9564, 0.4288, 0.4795], ["O", 0.9367, 0.9086, 0.7591], ["B", 0.6666, 0.4247, 0.8546], ["O", 0.7918, 0.7603, 0.8759], ["O", 0.8259, 0.0904, 0.6014], ["O", 0.9879, 0.7507, 0.945]]}, "definitions": "The barrier for holes is the channel's valence edge less the insulator's, and that for electrons is the insulator's conduction edge less the channel's. By our own rule, the glass's valence edge passes over one filled level for every 20 anions, which in oxides usually puts it 0.2 to 0.7 eV under the highest, and with nitrogen can put it further. Its conduction edge passes over up to as many empty levels that are spread over fewer than ten atoms.", "run_times": ["r²SCAN and HSE06 on the channel's crystal in our DFT code (8 atoms): 26 s on 16 vCPUs (Intel Xeon).", "melt, quench and vibrations of the glass with PET-MAD, 6 runs (110 atoms): 1,364 to 1,529 s each on 4 vCPUs (Intel Xeon).", "r²SCAN relaxation of the glass in our DFT code, 6 runs (110 atoms): 277 to 984 s each on 16 vCPUs (AMD EPYC, Intel Xeon).", "levels of the glass in our DFT code, once with HSE06 and twice with dielectric-dependent PBE0, 6 runs (110 atoms): 266 to 336 s each on 16 vCPUs (AMD EPYC).", "melt and quench of the insulator on the channel with PET-MAD, 10 runs (224 atoms): 528 to 1,653 s each on 16 vCPUs (AMD EPYC, Intel Xeon).", "r²SCAN relaxation of the stack in our DFT code, 10 runs (224 atoms): 111 to 186 s each on 16 vCPUs (AMD EPYC, Intel Xeon)."]}